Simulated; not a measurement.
{"fragment": "Co(iPr-amd)2", "formula": "CoC16H34N4", "covered_by": "Cl*, 8 in the cell, or 5.4 a nm²", "abbreviations": {"iPr-amd": "N,N'-diisopropylacetamidinate, C8H17N2"}, "face": "CoSi₂(111)", "about": "Part of a network of reactions for the thermal atomic layer deposition of CoSi2 on itself. The slab was cut from the crystal at rev-vdW-DF2's lattice (a = 5.349 Å), and is 10.7 Å thick, with its lowest 50% of atoms held and Si outermost. In rev-vdW-DF2 it had the lowest surface energy of 18 endings of 9 low-index faces that aren't polar, each in its smallest cell, at chemical potentials midway between those of the film's equilibria with its two neighbouring solids. In rev-vdW-DF2's tests of this slab with Cl, CO and an adatom, a finer k-mesh than the energies' moved an energy of adsorption by up to 0.02 eV (1.6%), a wider cell (where the site was the same) by 0.01 eV (1.2%), and more held layers by 0.09 eV (7.5%), where the percentages are of those energies' mean size.", "method": "Plane-wave PAW DFT in our DFT code. rev-vdW-DF2 made the structures and vibrations, from starts that learned potentials proposed, and r²SCAN+rVV10, optB88-vdW and RPBE are single points on those structures. optB88-vdW is close kin to rev-vdW-DF2, so their agreement shows little. RPBE has no dispersion, so it binds large fragments too weakly, to the slab and to each other. A star marks what is adsorbed. Energies are electronic, with no zero-point energy unless they say so. PET-MAD ran with D3 dispersion. The slab is Co48Si96, with its lowest 72 atoms held, in a cell of 1.49 nm² by 32.5 Å, with a dipole correction. Its k-mesh is 2×2 shifted for structures and 3×3 shifted for energies, which are extrapolated from a Gaussian smearing of 0.2 eV. Each energy had a search for lower electronic states. rev-vdW-DF2's also tested for a magnet, and the other methods have spin only where it found one. In a bond or a structure the slab's atoms are marked (s) and the layer's (l), and z is from the slab's highest atom under the layer alone. Atoms count as bonded within 1.22 times the sum of their covalent radii plus 0.1 Å, and hollows of different stacking aren't told apart. Wavenumbers are with the slab held still, so by the reduced mass the stretch of a bond to one of its atoms is too low, by up to about half where that atom is much the lighter. The layer is held still too, so the stretch of a heavy atom's bond to one of its light atoms can be several times too low. The layer's copies are spectators, and whatever the equation names is added to them. Every structure has that same count, which stay whole on the slab but are arranged anew, and its energy is taken against the layer alone, as its own search arranged it, which needn't be the lowest way. What is added can squeeze the spectators into the rest of a small cell, which can cost more than on a wide face at this coverage. Only a metal atom that is added, bare or in a complex, may bond to spectators, and not if one of its ligands is their like. Any other bond to one counts as another species, and so as another step. Whether such a layer would form, or last at a process's temperature, isn't tested here.", "the_layer_alone_in_rev-vdW-DF2": {"copies_by_their_bonds": {"Cl to 1 Co and 1 Si": 7, "Cl to 1 Si": 1}}, "known_errors": ["Against 9 binding energies of H, O and small molecules on Ru, Rh and Ir, derived from measurements, the mean absolute error was 0.33 eV (29% of the mean size) in rev-vdW-DF2, 0.49 (43%) in r²SCAN+rVV10, 0.33 (29%) in optB88-vdW and 0.29 (25%) in RPBE. In rev-vdW-DF2, all of them were too strong. RPBE's error is mostly that of NH₃ and two alkanes, which it binds too weakly or not at all. In rev-vdW-DF2, 7 differences between them of over 0.2 eV (0.61 on average) were 25% off, and 100% had the right sign. So rev-vdW-DF2 missed our pass mark (0.2 eV and 25%, with differences under 50% off and 85% right in sign). Trends between faces are barely tested. No measured case had a halogen, a precursor or a large ligand, or was on Mo or a compound.", "In all 26 whole reactions that were checked against tabulated enthalpies (of metal halides, carbonyls and RuO₄), all four methods put the way from the gaseous precursor to the film too far uphill, by a mean 1.6 to 1.9 eV a molecule (47% to 57% of the mean size). Their spread doesn't show this error, and how it's shared among the steps is unknown.", "That check is of clean faces. Among spectators only two values were checked, water's binding among O on Ru and CO's barrier to burning among O on Rh (with 0.44 of a layer, against the measured 0.5), and the mean absolute error was 0.18 eV (20% of the mean size) in rev-vdW-DF2, 0.33 (37%) in r²SCAN+rVV10, 0.18 (21%) in optB88-vdW and 0.27 (30%) in RPBE. These are too few for a pass.", "A lower arrangement may exist. A fragment that is no step's reactant has seldom had such a start.", "Of 161 random states and tops on covered faces, a search twice as long from another seed found one lower by over 0.1 eV for 29 (18%), by 1.12 eV at most, and only a higher one for 25. It found one for 1 of the 2 that had none.", "In 14 random cases with no spin in the narrower cells, VASP's r²SCAN+rVV10 gave the saddles' heights over their two ends within 0.008 eV of this program's on average (1.0% of their mean size), and 0.04 eV at worst."], "search": "The learned potential PET-MAD relaxed 56 starts, and then 32 changes to the lowest. The starts brought the free molecule down onto the layer or into a hole in it, or took its poses from the clean face, so a lower form may lie behind a barrier. One more had DFT's state on the clean face, held while the spectators settled. Another learned potential relaxed the lowest again. DFT relaxed 5 of the proposed structures.", "reaction": "Co(iPr-amd)2(g) → Co(iPr-amd)2*", "its_energy_eV": {"covered": {"rev-vdW-DF2": -2.14, "r²SCAN+rVV10": -1.45, "optB88-vdW": -2.86, "RPBE": -0.47, "range": "2.39 eV, 138% of their mean size (1.41 eV without RPBE)", "signs": "agree"}, "clean": {"rev-vdW-DF2": -2.97, "r²SCAN+rVV10": -3.02, "optB88-vdW": -3.19, "RPBE": 0.45}}, "rise_from_the_clean_face_eV": {"rev-vdW-DF2": 0.83, "r²SCAN+rVV10": 1.57, "optB88-vdW": 0.33, "RPBE": -0.93, "range": "2.50 eV, 273% of their mean size (1.24 eV without RPBE)", "signs": "differ, but only by RPBE's"}, "in_rev-vdW-DF2": {"bonded": "it lies clear of the slab", "bonded_on_the_clean_face": "Co to 1 Co and 1 Si; N to 1 Si (×2)", "bonds_to_the_slab_Å": "none, and the nearest contact is 2.90 Å", "own_bonds_Å": {"Co1–C6": 2.35, "C2–C6": 1.5, "Co1–N7": 1.91, "C6–N7": 1.34, "N7–C8": 1.46, "C8–C10": 1.52, "C8–C14": 1.53, "Co1–N18": 1.9, "C6–N18": 1.34, "N18–C19": 1.46, "C19–C21": 1.53, "C19–C25": 1.52, "Co1–C33": 2.36, "C29–C33": 1.5, "Co1–N34": 1.88, "C33–N34": 1.34, "N34–C35": 1.46, "C35–C37": 1.53, "C35–C41": 1.53, "Co1–N45": 1.92, "C33–N45": 1.34, "N45–C46": 1.47, "C46–C48": 1.53, "C46–C52": 1.53}, "bader_charge_e": 0.55, "bader_charges_e": {"Co1": 1.07, "C2": 0.0, "C6": 0.99, "N7": -1.11, "C8": 0.38, "C10": 0.03, "C14": 0.03, "N18": -1.1, "C19": 0.37, "C21": 0.03, "C25": 0.01, "C29": 0.01, "C33": 1.0, "N34": -1.11, "C35": 0.38, "C37": 0.03, "C41": 0.02, "N45": -1.1, "C46": 0.36, "C48": 0.03, "C52": 0.01}, "work_function_eV": {"the_layer_alone": 5.09, "with_it": 4.33}, "moment_of_the_cell_μB": 1.61, "wavenumbers_cm-1": "29 37 39 44 48 53 55 58 66 68 71 82 86 93 105 120 121 141 149 151 162 179 191 208 221 222 223 235 239 239 249 257 264 275 289 299 302 316 360 380 390 399 403 413 419 443 461 481 501 526 539 548 592 612 680 776 803 813 816 857 873 896 897 900 902 907 913 922 927 929 934 984 992 1001 1004 1045 1064 1102 1104 1108 1113 1121 1122 1130 1147 1151 1164 1178 1193 1294 1299 1302 1309 1318 1319 1326 1335 1339 1341 1341 1343 1345 1350 1358 1362 1364 1366 1377 1396 1423 1423 1426 1428 1428 1430 1431 1434 1436 1437 1438 1441 1443 1446 1447 1449 1452 1456 1460 1465 1477 1493 2916 2923 2926 2935 2937 2937 2939 2941 2946 2949 2950 2958 2961 2992 3001 3002 3005 3006 3008 3008 3009 3010 3013 3014 3015 3015 3020 3026 3028 3033 3037 3046 3053 3069", "to_the_nearest_spectators_Å": ["H13–Cl(l) 2.79", "H9–Cl(l) 2.81", "H20–Cl(l) 2.92"], "structure_Å": "Co1 0.00 0.00 5.13; C2 2.44 2.76 4.10; H3 3.50 2.51 4.24; H4 2.25 3.74 4.55; H5 2.26 2.86 3.01; C6 1.54 1.71 4.66; N7 0.28 1.89 5.09; C8 -0.28 3.21 5.37; H9 0.15 3.93 4.66; C10 -1.79 3.23 5.19; H11 -2.27 2.52 5.88; H12 -2.18 4.23 5.40; H13 -2.06 2.97 4.15; C14 0.11 3.63 6.80; H15 -0.32 2.92 7.53; H16 -0.27 4.64 7.02; H17 1.20 3.64 6.93; N18 1.82 0.40 4.74; C19 2.97 -0.21 4.08; H20 3.41 0.54 3.40; C21 4.03 -0.61 5.10; H22 4.90 -1.06 4.59; H23 3.63 -1.35 5.81; H24 4.38 0.26 5.68; C25 2.54 -1.40 3.22; H26 3.40 -1.74 2.62; H27 2.20 -2.24 3.82; H28 1.72 -1.11 2.54; C29 -2.48 -2.95 5.34; H30 -2.50 -3.44 4.36; H31 -3.49 -2.62 5.59; H32 -2.15 -3.69 6.08; C33 -1.53 -1.78 5.31; N34 -0.19 -1.85 5.42; C35 0.63 -2.98 5.82; H36 1.66 -2.62 5.71; C37 0.44 -3.33 7.30; H38 1.17 -4.10 7.60; H39 0.60 -2.44 7.92; H40 -0.57 -3.72 7.51; C41 0.48 -4.20 4.90; H42 -0.47 -4.74 5.07; H43 1.30 -4.91 5.08; H44 0.51 -3.91 3.84; N45 -1.85 -0.49 5.15; C46 -3.10 0.02 4.59; H47 -2.84 1.02 4.21; C48 -4.19 0.21 5.66; H49 -5.05 0.73 5.22; H50 -4.54 -0.76 6.05; H51 -3.81 0.80 6.50; C52 -3.62 -0.77 3.38; H53 -4.11 -1.71 3.65; H54 -2.79 -0.99 2.68; H55 -4.36 -0.16 2.84; Cl(l) -3.83 2.76 2.00; Cl(l) -0.48 4.65 2.01; Cl(l) 5.99 0.88 2.06"}, "notes": ["Each method takes the free molecule at its own lowest spin, with 1 unpaired electron in rev-vdW-DF2, but 3 in r²SCAN+rVV10 and 3 in RPBE. On the surface they all began from rev-vdW-DF2's spin, so one that favours another may bind it too weakly, by up to several tenths of an eV.", "Co(iPr-amd)2* is bound differently on the clean face (Co to 1 Co and 1 Si; N to 1 Si (×2)), so the two faces' values are of unlike states."], "doubts": ["Some of these results are doubtful; see the notes after them."], "notes_on_the_results": {"doubts": ["Co(iPr-amd)2* has no bond to the surface, but a Bader charge of +0.55 e in rev-vdW-DF2. The energy of such a transfer of charge depends on the cell's area, and these functionals tend to overstate it."]}, "run_times": ["a search for a fragment's layers with the learned potential PET-MAD (168 atoms): 7,749 s on 16 vCPUs (AMD EPYC).", "anneals by molecular dynamics, and relaxations with a learned potential, and not DFT (152 atoms): 114 s on one shared H100.", "relaxations with a learned potential, and not DFT, 2 runs (152 to 207 atoms): 2 to 3 s each on one shared H100.", "rev-vdW-DF2 relaxation of a slab in our DFT code, 9 runs (152 to 207 atoms): 108 to 2,854 s each on 16 vCPUs (AMD EPYC, Intel Xeon).", "rev-vdW-DF2 single point on a slab in our DFT code, with a search for lower electronic states, 3 runs (152 atoms): 64 to 1,199 s each on 16 vCPUs (AMD EPYC, Intel Xeon).", "a search for a fragment's poses with the learned potential PET-MAD (199 atoms): 2,814 s on 16 vCPUs (AMD EPYC).", "a search for a fragment's poses among spectators with the learned potential PET-MAD (207 atoms): 1,291 s on 16 vCPUs (AMD EPYC).", "a search for spectators' places around a held fragment with the learned potential PET-MAD (207 atoms): 317 s on 16 vCPUs (Intel Xeon).", "r²SCAN+rVV10 single point on a slab in our DFT code, with a search for lower electronic states (152 atoms): 418 s on 16 vCPUs (AMD EPYC).", "optB88-vdW single point on a slab in our DFT code, with a search for lower electronic states (152 atoms): 128 s on 16 vCPUs (AMD EPYC).", "RPBE single point on a slab in our DFT code, with a search for lower electronic states (152 atoms): 98 s on 16 vCPUs (AMD EPYC).", "rev-vdW-DF2 single point on a slab in our DFT code, with a search for lower electronic states (207 atoms): 613 s on 32 vCPUs (AMD EPYC).", "rev-vdW-DF2 force constants of an adsorbate by finite differences in our DFT code, 10 runs (207 atoms): 2,445 to 4,228 s each on 16 vCPUs (AMD EPYC).", "r²SCAN+rVV10 single point on a slab in our DFT code, with a search for lower electronic states (207 atoms): 916 s on 32 vCPUs (AMD EPYC).", "optB88-vdW single point on a slab in our DFT code, with a search for lower electronic states (207 atoms): 635 s on 32 vCPUs (AMD EPYC).", "RPBE single point on a slab in our DFT code, with a search for lower electronic states (207 atoms): 543 s on 32 vCPUs (AMD EPYC)."]}